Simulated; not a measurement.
{"material": "CuGa₂ on AlGaN₂(10-10)", "family": "contacts to nitride semiconductors", "design": {"semiconductor": "AlGaN2", "face": "(10-10)", "contact": "CuGa2"}, "name": "CuGa₂ on AlGaN₂(10-10)", "semiconductor": "AlGaN2", "semiconductor_face": "(10-10)", "contact": "CuGa2", "contact_structure": "relaxed from COD 1524302", "contact_space_group": "P4/mmm", "spin": "none, so any magnetic order is left out", "terminating_element": null, "segregated_element": null, "method": "Periodic cells of alternating semiconductor and contact, each with two interfaces and its own orientation of the contact, which takes the strain. The learned potential PET-MAD chose each cell's endings and arrangement. Our DFT code then relaxed all but the semiconductor's middle in r²SCAN (PAW, 480 eV). A barrier joins r²SCAN's Fermi level to the bulk's HSE06 band edges through the electrostatic potential in that middle, with spin–orbit coupling in the valence edge. It is the named face's, and the interface energy is the mean of that face's and the opposite one's. The interface energy is against the bulk semiconductor and the strained contact, whose strain energy is the learned potential's, at the chemical potentials given, which are in the middle of any range that is left free, and against the pure element for any added atoms. That with no reservoir has each cell at the potentials that favour it least, of those that the two crystals allow with the difference between the two mixed elements held as given. A relaxation has settled once its forces are under 0.12 eV/Å and the next step promises under 0.03 eV, or once they are under 0.35 eV/Å and two steps have gained under 0.03 eV.", "check_against_measurements": {"summary": "This method failed its comparison with measurements on such contacts. Against published electron barriers of 13 contacts on GaN and AlN, it was 1.16 eV off (root mean square), though studies of n-type and p-type layers differ by more than that among themselves. Within one study, the difference between two contacts was 1.00 eV off, which is worse than the 0.42 eV of predicting none. AlGaN₂, BN, most compounds and interface energies are unchecked. That comparison came before the search was made to favour stoichiometric faces, and a rerun of most of its cases was still worse than predicting none. The calculated gaps of GaN and AlN are 3.15 and 5.61 eV, against a measured 3.43 (Liu et al., MRS Proceedings) and 6.02 (Physical Review B 82, 075208, 2010). So these values are this method's, and aren't known to be a real contact's.", "properties": {}}, "notes": ["with one cell, the barrier is that of the arrangement found, and another search could give a different one", "this face is nonpolar, but the ordered crystal's two sides differ, so the barrier is one side's, and is rough, as the potential's slope in the semiconductor's middle is followed in a straight line to the face", "every interface is clean and at 0 K; the search lets the outer 3 to 4 Å of each crystal mix, which for a reactive metal can take up most or all of the contact, as that may be only 11 Å thick", "the search is short and can miss the lowest arrangement, and the barriers have no image lowering or band bending", "the k-mesh is shifted to leave out the zone's centre, so states at a band's very edge aren't sampled; a negative barrier means that the Fermi level lies in the band, and its size is rough", "VASP supplied the band edges' small steps from the k-mesh to the true extrema, and the spin–orbit shift", "the two mixed elements' chemical potentials differ as the energies of formation of AlN and GaN do, or as nearly as the contact allows", "in choosing the cells, any more or less N than a stoichiometric face has was priced at whichever end of the semiconductor's range of chemical potentials favours it least", "AlGaN₂ is an ordered crystal, which stands for the alloy with equal parts"], "electron_barrier_eV": 1.71, "hole_barrier_eV": 2.47, "hse06_band_gap_eV": 4.18, "interface_energy_J_per_m2": 1.31, "interface_energy_with_no_reservoir_J_per_m2": 1.35, "values_are": "means over the cells", "cells_without_a_result": 0, "barrier_standard_error_eV": 0.27, "barrier_standard_error_is": "from the 0.27 eV by which such a contact's cells usually scatter", "chemical_potentials_against_the_elements_eV": {"Al": -2.02, "Ga": -0.06, "N": -1.23, "Cu": -0.12}, "cells": [{"contact_face": "(100)", "contact_strains_percent": [5.1, -5.6], "area_angstrom2": 64.1, "formula": "Al32Cu16Ga73N68", "electron_barrier_eV": 1.71, "hole_barrier_eV": 2.47, "interface_energy_J_per_m2": 1.31, "rough_electron_barrier_at_the_opposite_face_eV": 1.4, "k_mesh": [4, 4, 1], "largest_force_eV_per_angstrom": 0.098, "relaxation_settled": true, "thickest_mixed_layer_angstrom": 0.0, "contact_atoms": 54, "contact_atoms_over_3.6_angstrom_from_the_semiconductors": 35, "structure_from_the_learned_potential": {"lattice_angstrom": [[3.145, 5.098, 0.0], [-9.436, 5.098, 0.0], [0.994, -1.273, 36.507]], "species": ["Ga", "Ga", "Ga", "Ga", "Ga", "Ga", "Cu", "Ga", "Cu", "Ga", "Ga", "Ga", "Cu", "Cu", "Ga", "Ga", "Ga", "Ga", "Ga", "Ga", "Ga", "Ga", "N", "N", "N", "N", "N", "N", "N", "Al", "N", "Al", "Al", "Al", "N", "N", "N", "Ga", "N", "Ga", "Ga", "Ga", "Al", "N", "Al", "N", "Al", "N", "Al", "N", "Ga", "N", "Ga", "N", "Ga", "N", "Ga", "N", "Al", "N", "Al", "N", "Al", "N", "Al", "N", "Ga", "N", "Ga", "N", "Ga", "N", "Ga", "N", "Al", "N", "Al", "N", "Al", "N", "Al", "N", "Ga", "N", "Ga", "N", "Ga", "N", "Ga", "N", "Al", "N", "Al", "N", "Al", "N", "Al", "N", "Ga", "N", "Ga", "N", "Ga", "N", "Ga", "N", "Al", "N", "Al", "N", "Al", "N", "Al", "N", "Ga", "N", "Ga", "N", "Ga", "N", "Ga", "N", "Al", "Al", "Al", "Al", "N", "N", "N", "N", "N", "N", "N", "N", "Ga", "Ga", "Ga", "Ga", "Al", "Al", "Al", "Al", "N", "N", "N", "N", "N", "N", "N", "Ga", "N", "Ga", "Ga", "Ga", "Ga", "Ga", "Ga", "Ga", "Ga", "Ga", "Ga", "Cu", "Cu", "Cu", "Cu", "Ga", "Ga", "Ga", "Ga", "Ga", "Ga", "Ga", "Ga", "Cu", "Cu", "Cu", "Cu", "Ga", "Ga", "Ga", "Ga", "Ga", "Ga", "Ga", "Ga", "Cu", "Cu", "Cu", "Cu"], "cartesian_positions_angstrom": [[1.446, 5.477, -15.331], [-5.333, 9.085, -14.78], [-3.903, 6.993, -14.631], [-4.485, 2.682, -14.556], [1.483, 3.096, -14.595], [-1.549, 2.796, -14.069], [-3.126, 4.785, -13.909], [-6.293, 5.679, -13.83], [0.312, 1.085, -13.873], [-0.61, 5.391, -13.808], [-2.969, 8.231, -12.53], [-6.419, 8.062, -12.48], [-3.325, 2.864, -12.326], [0.162, 3.077, -12.348], [0.017, 0.365, -11.549], [-3.148, 5.159, -11.476], [-6.289, 5.359, -11.329], [0.005, 5.295, -11.353], [-1.592, 2.606, -10.555], [-4.641, 7.69, -10.528], [1.453, 2.603, -10.423], [-1.52, 7.616, -10.422], [1.616, 5.725, -10.375], [-4.668, 5.733, -10.373], [-7.88, 5.734, -10.347], [-1.626, 5.671, -10.343], [-4.715, 8.31, -8.688], [-1.578, 3.197, -8.676], [-4.725, 3.219, -8.643], [1.589, 5.126, -8.596], [1.574, 3.235, -8.633], [-4.708, 5.112, -8.59], [-7.869, 5.1, -8.584], [-1.586, 5.079, -8.573], [-0.002, 5.673, -7.713], [-6.288, 5.678, -7.714], [0.006, 0.586, -7.697], [-6.284, 7.636, -7.736], [-3.149, 5.678, -7.692], [-0.011, 2.544, -7.721], [-3.14, 2.532, -7.725], [-3.151, 7.635, -7.722], [-3.146, 5.104, -5.878], [-3.145, 3.209, -5.92], [0.001, 5.107, -5.886], [-0.002, 3.214, -5.918], [-6.29, 5.109, -5.887], [-3.148, 8.312, -5.921], [0.001, 0.007, -5.882], [-6.289, 8.306, -5.927], [-4.718, 2.55, -4.994], [-1.573, 5.681, -4.994], [-1.573, 2.55, -4.994], [1.573, 5.681, -4.994], [-4.718, 7.647, -4.994], [-4.718, 5.681, -4.994], [1.573, 2.55, -4.994], [-7.864, 5.681, -4.994], [-1.573, 5.109, -3.178], [-1.573, 3.217, -3.178], [1.573, 5.109, -3.178], [1.573, 3.217, -3.178], [-4.718, 5.109, -3.178], [-4.718, 3.217, -3.178], [-7.864, 5.109, -3.178], [-4.718, 8.314, -3.178], [-3.145, 2.55, -2.27], [0.0, 5.681, -2.27], [0.0, 2.55, -2.27], [0.0, 0.584, -2.27], [-3.145, 7.647, -2.27], [-3.145, 5.681, -2.27], [-6.291, 7.647, -2.27], [-6.291, 5.681, -2.27], [0.0, 5.109, -0.454], [0.0, 3.217, -0.454], [0.0, 0.012, -0.454], [-6.291, 8.314, -0.454], [-3.145, 5.109, -0.454], [-3.145, 3.217, -0.454], [-6.291, 5.109, -0.454], [-3.145, 8.314, -0.454], [-1.573, 2.55, 0.454], [1.573, 5.681, 0.454], [1.573, 2.55, 0.454], [-7.864, 5.681, 0.454], [-4.718, 2.55, 0.454], [-1.573, 5.681, 0.454], [-4.718, 7.647, 0.454], [-4.718, 5.681, 0.454], [1.573, 5.109, 2.27], [1.573, 3.217, 2.27], [-7.864, 5.109, 2.27], [-4.718, 8.314, 2.27], [-1.573, 5.109, 2.27], [-1.573, 3.217, 2.27], [-4.718, 5.109, 2.27], [-4.718, 3.217, 2.27], [0.0, 2.55, 3.178], [0.0, 0.584, 3.178], [-6.291, 7.647, 3.178], [-6.291, 5.681, 3.178], [-3.145, 2.55, 3.178], [0.0, 5.681, 3.178], [-3.145, 7.647, 3.178], [-3.145, 5.681, 3.178], [0.0, 0.012, 4.994], [-6.291, 8.314, 4.994], [-6.291, 5.109, 4.994], [-3.145, 8.314, 4.994], [0.0, 5.109, 4.994], [0.0, 3.217, 4.994], [-3.145, 5.109, 4.994], [-3.145, 3.217, 4.994], [1.573, 2.553, 5.898], [-7.865, 5.687, 5.902], [-4.719, 7.65, 5.895], [-4.72, 5.687, 5.896], [-1.572, 2.552, 5.894], [1.572, 5.685, 5.903], [-4.718, 2.551, 5.896], [-1.57, 5.686, 5.901], [-4.721, 5.108, 7.695], [-7.866, 5.113, 7.704], [1.574, 5.108, 7.706], [-1.565, 5.114, 7.706], [-1.568, 3.22, 7.724], [-4.724, 8.317, 7.728], [-4.717, 3.213, 7.731], [1.573, 3.214, 7.735], [-3.15, 5.687, 8.589], [-6.292, 5.684, 8.608], [-0.004, 0.587, 8.62], [0.012, 5.682, 8.629], [-3.135, 2.546, 8.614], [-3.154, 7.646, 8.614], [-0.004, 2.553, 8.625], [-6.288, 7.643, 8.629], [-3.149, 5.118, 10.378], [-6.284, 5.103, 10.401], [-6.303, 10.196, 10.407], [0.013, 5.111, 10.442], [-3.124, 3.233, 10.46], [-3.16, 8.32, 10.462], [-0.004, 3.222, 10.472], [-6.297, 8.305, 10.486], [-1.582, 5.734, 11.205], [-4.72, 5.7, 11.249], [-7.861, 5.676, 11.268], [-1.563, 7.676, 11.289], [1.589, 5.712, 11.33], [-7.868, 7.632, 11.369], [-1.568, 2.577, 11.413], [-4.716, 7.663, 11.438], [-7.972, 4.899, 13.036], [-1.883, 5.663, 13.134], [-4.553, 5.492, 13.199], [1.805, 5.347, 13.259], [0.859, 2.943, 13.732], [-4.806, 3.036, 13.88], [-2.003, 3.21, 13.928], [-4.249, 7.802, 13.966], [-0.203, 4.949, 14.762], [-6.338, 4.825, 14.857], [-8.909, 5.988, 14.928], [-3.394, 2.073, 15.892], [-6.813, 6.973, 16.003], [-4.379, 5.736, 16.223], [-2.797, 7.744, 16.265], [0.21, 3.104, 16.356], [-5.306, 8.973, 16.163], [1.68, 5.332, 16.317], [-2.084, 4.604, 16.369], [-6.365, 4.85, 17.515], [-8.784, 6.087, 17.566], [-1.78, 2.436, 17.801], [-4.054, 3.626, 17.852], [-2.929, 7.823, 19.111], [-5.291, 8.99, 18.871], [1.653, 5.308, 18.942], [-0.636, 6.62, 19.31], [-4.481, 5.77, 19.208], [-6.777, 6.928, 19.003], [0.337, 3.177, 19.178], [-2.022, 4.582, 19.206], [-6.544, 4.759, 20.547], [-8.812, 6.021, 20.232], [-1.662, 2.391, 20.376], [-3.962, 3.77, 20.684]]}, "structure_relaxed_in_r2scan": {"lattice_angstrom": [[3.145, 5.098, 0.0], [-9.436, 5.098, 0.0], [1.004, -1.269, 36.466]], "species": ["Ga", "Ga", "Ga", "Ga", "Ga", "Ga", "Cu", "Ga", "Cu", "Ga", "Ga", "Ga", "Cu", "Cu", "Ga", "Ga", "Ga", "Ga", "Ga", "Ga", "Ga", "Ga", "N", "N", "N", "N", "N", "N", "N", "Al", "N", "Al", "Al", "Al", "N", "N", "N", "Ga", "N", "Ga", "Ga", "Ga", "Al", "N", "Al", "N", "Al", "N", "Al", "N", "Ga", "N", "Ga", "N", "Ga", "N", "Ga", "N", "Al", "N", "Al", "N", "Al", "N", "Al", "N", "Ga", "N", "Ga", "N", "Ga", "N", "Ga", "N", "Al", "N", "Al", "N", "Al", "N", "Al", "N", "Ga", "N", "Ga", "N", "Ga", "N", "Ga", "N", "Al", "N", "Al", "N", "Al", "N", "Al", "N", "Ga", "N", "Ga", "N", "Ga", "N", "Ga", "N", "Al", "N", "Al", "N", "Al", "N", "Al", "N", "Ga", "N", "Ga", "N", "Ga", "N", "Ga", "N", "Al", "Al", "Al", "Al", "N", "N", "N", "N", "N", "N", "N", "N", "Ga", "Ga", "Ga", "Ga", "Al", "Al", "Al", "Al", "N", "N", "N", "N", "N", "N", "N", "Ga", "N", "Ga", "Ga", "Ga", "Ga", "Ga", "Ga", "Ga", "Ga", "Ga", "Ga", "Cu", "Cu", "Cu", "Cu", "Ga", "Ga", "Ga", "Ga", "Ga", "Ga", "Ga", "Ga", "Cu", "Cu", "Cu", "Cu", "Ga", "Ga", "Ga", "Ga", "Ga", "Ga", "Ga", "Ga", "Cu", "Cu", "Cu", "Cu"], "cartesian_positions_angstrom": [[1.454, 5.456, -15.256], [-5.391, 9.073, -14.828], [-3.978, 7.004, -14.521], [-4.472, 2.733, -14.523], [1.431, 3.056, -14.581], [-1.557, 2.77, -14.042], [-3.076, 4.807, -13.925], [-6.38, 5.728, -13.863], [0.327, 1.052, -13.849], [-0.637, 5.437, -13.788], [-2.927, 8.273, -12.513], [-6.427, 8.12, -12.496], [-3.319, 2.846, -12.323], [0.147, 3.097, -12.335], [0.019, 0.436, -11.544], [-3.137, 5.144, -11.481], [-6.29, 5.445, -11.381], [0.012, 5.358, -11.385], [-1.585, 2.632, -10.557], [-4.659, 7.709, -10.549], [1.48, 2.632, -10.439], [-1.533, 7.611, -10.438], [1.617, 5.737, -10.367], [-4.669, 5.74, -10.384], [-7.869, 5.751, -10.343], [-1.622, 5.672, -10.336], [-4.714, 8.312, -8.681], [-1.574, 3.199, -8.658], [-4.722, 3.217, -8.645], [1.588, 5.128, -8.601], [1.576, 3.236, -8.626], [-4.709, 5.113, -8.608], [-7.866, 5.103, -8.595], [-1.583, 5.081, -8.577], [-0.0, 5.679, -7.705], [-6.286, 5.681, -7.71], [0.009, 0.589, -7.691], [-6.283, 7.638, -7.742], [-3.15, 5.68, -7.69], [-0.006, 2.545, -7.725], [-3.141, 2.536, -7.73], [-3.15, 7.636, -7.732], [-3.148, 5.104, -5.887], [-3.145, 3.208, -5.913], [0.001, 5.107, -5.892], [-0.001, 3.212, -5.909], [-6.29, 5.108, -5.896], [-3.147, 8.309, -5.916], [0.001, 0.006, -5.889], [-6.288, 8.304, -5.919], [-4.718, 2.55, -4.994], [-1.573, 5.681, -4.994], [-1.573, 2.55, -4.994], [1.573, 5.681, -4.994], [-4.718, 7.647, -4.994], [-4.718, 5.681, -4.994], [1.573, 2.55, -4.994], [-7.864, 5.681, -4.994], [-1.573, 5.109, -3.178], [-1.573, 3.217, -3.178], [1.573, 5.109, -3.178], [1.573, 3.217, -3.178], [-4.718, 5.109, -3.178], [-4.718, 3.217, -3.178], [-7.864, 5.109, -3.178], [-4.718, 8.314, -3.178], [-3.145, 2.55, -2.27], [0.0, 5.681, -2.27], [0.0, 2.55, -2.27], [0.0, 0.584, -2.27], [-3.145, 7.647, -2.27], [-3.145, 5.681, -2.27], [-6.291, 7.647, -2.27], [-6.291, 5.681, -2.27], [0.0, 5.109, -0.454], [0.0, 3.217, -0.454], [0.0, 0.012, -0.454], [-6.291, 8.314, -0.454], [-3.145, 5.109, -0.454], [-3.145, 3.217, -0.454], [-6.291, 5.109, -0.454], [-3.145, 8.314, -0.454], [-1.573, 2.55, 0.454], [1.573, 5.681, 0.454], [1.573, 2.55, 0.454], [-7.864, 5.681, 0.454], [-4.718, 2.55, 0.454], [-1.573, 5.681, 0.454], [-4.718, 7.647, 0.454], [-4.718, 5.681, 0.454], [1.573, 5.109, 2.27], [1.573, 3.217, 2.27], [-7.864, 5.109, 2.27], [-4.718, 8.314, 2.27], [-1.573, 5.109, 2.27], [-1.573, 3.217, 2.27], [-4.718, 5.109, 2.27], [-4.718, 3.217, 2.27], [0.0, 2.55, 3.178], [0.0, 0.584, 3.178], [-6.291, 7.647, 3.178], [-6.291, 5.681, 3.178], [-3.145, 2.55, 3.178], [0.0, 5.681, 3.178], [-3.145, 7.647, 3.178], [-3.145, 5.681, 3.178], [0.0, 0.012, 4.994], [-6.291, 8.314, 4.994], [-6.291, 5.109, 4.994], [-3.145, 8.314, 4.994], [0.0, 5.109, 4.994], [0.0, 3.217, 4.994], [-3.145, 5.109, 4.994], [-3.145, 3.217, 4.994], [1.573, 2.553, 5.907], [-7.865, 5.688, 5.895], [-4.72, 7.652, 5.905], [-4.719, 5.689, 5.888], [-1.572, 2.553, 5.902], [1.572, 5.687, 5.896], [-4.718, 2.552, 5.904], [-1.57, 5.688, 5.894], [-4.721, 5.114, 7.696], [-7.868, 5.116, 7.707], [1.571, 5.111, 7.707], [-1.565, 5.118, 7.708], [-1.571, 3.223, 7.72], [-4.728, 8.32, 7.727], [-4.718, 3.218, 7.728], [1.57, 3.216, 7.732], [-3.149, 5.696, 8.577], [-6.291, 5.692, 8.595], [-0.007, 0.593, 8.608], [0.012, 5.69, 8.62], [-3.137, 2.55, 8.627], [-3.155, 7.652, 8.626], [-0.008, 2.558, 8.639], [-6.294, 7.648, 8.646], [-3.143, 5.139, 10.382], [-6.281, 5.119, 10.402], [-6.308, 10.207, 10.409], [0.011, 5.124, 10.45], [-3.124, 3.251, 10.451], [-3.162, 8.336, 10.45], [-0.013, 3.234, 10.464], [-6.313, 8.313, 10.486], [-1.576, 5.76, 11.198], [-4.716, 5.729, 11.237], [-7.862, 5.678, 11.248], [-1.566, 7.702, 11.31], [1.59, 5.731, 11.327], [-7.884, 7.636, 11.404], [-1.577, 2.592, 11.426], [-4.723, 7.684, 11.452], [-7.97, 4.846, 13.008], [-1.882, 5.685, 13.143], [-4.49, 5.481, 13.198], [1.796, 5.303, 13.269], [0.775, 2.933, 13.716], [-4.874, 3.063, 13.824], [-2.023, 3.26, 13.92], [-4.278, 7.778, 13.999], [-0.216, 4.952, 14.764], [-6.317, 4.886, 14.794], [-8.855, 5.953, 14.904], [-3.38, 2.068, 15.811], [-6.784, 6.97, 16.004], [-4.354, 5.827, 16.215], [-2.778, 7.842, 16.221], [0.275, 3.122, 16.333], [-5.265, 8.984, 16.205], [1.718, 5.377, 16.258], [-2.07, 4.503, 16.389], [-6.342, 4.908, 17.476], [-8.777, 6.114, 17.552], [-1.761, 2.369, 17.778], [-4.027, 3.554, 17.847], [-2.96, 7.83, 19.041], [-5.311, 9.029, 18.872], [1.666, 5.286, 18.936], [-0.637, 6.599, 19.32], [-4.454, 5.734, 19.131], [-6.759, 6.9, 19.035], [0.333, 3.167, 19.143], [-2.007, 4.527, 19.295], [-6.555, 4.75, 20.474], [-8.844, 6.036, 20.228], [-1.647, 2.344, 20.349], [-3.944, 3.751, 20.666]]}}], "run_times": ["structure search with the learned potential PET-MAD (189 atoms): 922 s on 16 vCPUs (AMD EPYC).", "r²SCAN relaxation in our DFT code (189 atoms): 237 s on 16 vCPUs (AMD EPYC).", "r²SCAN single point in our DFT code (189 atoms): 1,321 s on 16 vCPUs (AMD EPYC)."]}